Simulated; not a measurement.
{"material": "amorphous SiO₂/largely crystalline HfO₂ with an oxide layer of 75% B and 25% Ti", "family": "dipole layers between amorphous silica and largely crystalline hafnia", "design": {"dopant": "B", "codopant": "Ti", "share": 25}, "added_cations_1e14_per_cm2": {"B": 5.44, "Ti": 1.81}, "method": "Learned potentials made this structure. NEP89 quenched the two films, and PET-MAD relaxed them, and then, with every mass set to 25 u, melted the middle of the stack at 5000 K, held it at 3200 K for 4.5 ps, cooled it to 1400 K in 9 ps and then to 100 K, and relaxed it. r²SCAN at 500 eV (PAW, Γ point, dipole correction) then relaxed it for up to 12 steps, towards 0.12 eV/Å. Atoms tagged 0 stayed where the potentials put them, and those tagged 2 moved as one body. The undoped stacks' and crystalline oxides' values were calculated beforehand in the DFT code, with the same PAW files. A threshold shift is the vacuum step of a blank, which is the same stack with a layer of HfO₂, less this stack's.", "check_against_measurements": "This method missed its check: for six elements, differences between mean shifts were 0.32 V off, where 0.25 was allowed and predicting no change gives 0.44. That supports a large change's direction, and not its size. The other quantities are unchecked. No measured shift was compared for B. Measured with Ti alone, in other stacks: about +0.25 V for 1 nm of its oxide (Maeng et al., Applied Physics Letters 96, 082905, 2010).", "limits": "There is no silicon channel, gate metal or fixed charge, and the layer was put at the interface by hand. The potentials have no explicit long-range electrostatics. PET-MAD's energies favour large dipoles more than r²SCAN's do, so it probably exaggerates differences between layers. The slab's free faces can set its gap. The melt's height is fixed by an assumed volume for each oxide, which the added thickness mostly repeats.", "note": "This is one small glass. Its step scatters from glass to glass by 0.6 to 1.2 V, depending on the layer, so only the mean of many is a prediction. A state's shares are as the DFT code divides it among the atoms, and another division would give other shares.", "zero_of_the_shifts": "The blank only adds HfO₂ to HfO₂, which should shift nothing, yet its vacuum step lies 0.26 ± 0.05 V from that of the stack with no layer, for an unknown cause. So the zero of these shifts is unsure by about that much, and those from the blank were mostly more negative than the measured ones. This layer's mean shift is negative from the blank and positive from the stack with no layer, so the calculation doesn't show which way it moves a threshold.", "threshold_shift_of_all_cells_V": {"mean": -0.088, "standard_error": 0.072, "cells": 128, "mean_from_the_stack_with_no_layer": 0.177}, "r2SCAN": {"vacuum_step_hafnia_less_silica_eV": -1.253, "slab_gap_eV": 3.185, "highest_filled_state_shares": {"Si": 0.0, "O": 0.95, "Hf": 0.05, "B": 0.0, "Ti": 0.0}, "lowest_empty_state_shares": {"Si": 0.01, "O": 0.21, "Hf": 0.04, "B": 0.01, "Ti": 0.74}, "threshold_shift_V": -0.352, "largest_force_left_eV_per_angstrom": 0.753, "dopants": {"B": {"effective_coordination_number": 3.1, "oxygen_bond_angstrom": 1.382, "share_of_its_oxygens_on_Si": 0.29, "share_of_its_oxygens_on_Hf": 0.71}, "Ti": {"effective_coordination_number": 4.02, "oxygen_bond_angstrom": 1.84, "share_of_its_oxygens_on_Si": 0.44, "share_of_its_oxygens_on_Hf": 0.67}}, "Si_O_Si_bridges": 43, "oxygens_on_one_Si": 10, "O_O_bonds": 0}, "structure_from_the_learned_potentials": {"cell_angstrom": [10.5, 10.5, 29.0], "elements": "Si Si O O Si O O Si O Si Si Si O O O O Si Si O O O O Si O O O O O Si O Si O O O O O Si O Si O Si O O O O O O O O O Si O Si Si Si Si O Si O O O O O Si Si O O O O O O Si O Hf O Hf O O O O O O O O O Hf O Hf Hf O O O O O O Hf Hf O Hf Hf O O O O O O Hf Hf O Hf Hf Hf O O Hf O Hf O O Hf O Hf O O Hf Hf O Hf O O O O O O Hf O O O O Hf O Hf O O O B O O O B O B B O O Ti B Ti O B O O O O O", "tags": "011000010001101000101101010110100101011010111000000101110001111011010101222121111121211212211212111121122221112122212222222212112221112211221111111111111111111111111", "positions_angstrom": [[4.136, 7.156, 6.464], [7.205, 9.381, 12.192], [7.731, 2.857, 11.301], [8.192, 3.64, 8.783], [0.783, 10.255, 6.116], [3.46, 0.611, 9.149], [5.888, 6.121, 8.683], [3.929, 6.402, 11.676], [10.328, 5.417, 8.061], [1.398, 2.364, 6.61], [1.23, 7.497, 6.036], [5.584, 7.379, 13.985], [7.711, 8.104, 11.283], [1.045, 3.868, 6.186], [2.762, 2.719, 10.387], [9.166, 0.664, 8.982], [3.33, 0.616, 7.541], [4.938, 7.411, 9.08], [4.933, 6.36, 12.92], [4.761, 0.127, 7.002], [6.34, 1.929, 13.292], [4.442, 7.825, 15.036], [5.347, 4.935, 7.661], [3.113, 0.177, 11.55], [4.253, 4.158, 8.57], [6.139, 8.719, 13.239], [7.31, 9.97, 7.217], [1.083, 6.242, 10.167], [8.889, 7.041, 10.892], [4.71, 5.647, 6.345], [8.632, 3.797, 10.324], [0.608, 2.029, 7.991], [0.932, 1.259, 5.481], [0.972, 0.812, 10.259], [3.703, 7.352, 8.023], [3.906, 4.912, 11.069], [5.804, 9.42, 7.286], [5.286, 2.588, 10.771], [1.177, 4.85, 14.54], [8.168, 1.87, 6.836], [10.4, 1.659, 9.401], [9.794, 10.191, 6.713], [5.748, 0.921, 15.867], [6.687, 0.237, 11.403], [2.501, 7.033, 12.124], [0.265, 6.257, 5.592], [1.03, 7.616, 7.665], [5.348, 8.243, 6.218], [2.071, 10.156, 7.135], [5.714, 8.797, 8.789], [7.937, 3.423, 7.209], [10.059, 2.994, 10.284], [8.584, 0.428, 7.46], [2.558, 1.1, 10.372], [4.114, 3.592, 10.15], [1.017, 6.456, 11.816], [6.418, 3.913, 7.032], [10.377, 4.962, 6.499], [2.784, 7.264, 5.608], [4.518, 7.444, 10.605], [10.106, 7.267, 11.972], [8.599, 5.39, 10.81], [1.242, 3.244, 14.392], [0.256, 6.779, 8.83], [6.477, 1.882, 11.672], [6.673, 6.434, 14.763], [2.973, 2.084, 6.912], [9.435, 7.509, 9.423], [0.846, 8.879, 5.265], [0.914, 5.34, 13.012], [8.918, 4.305, 6.254], [6.653, 1.812, 14.874], [3.543, 0.383, 23.671], [10.163, 7.381, 22.207], [6.029, 2.132, 21.907], [4.584, 5.689, 18.995], [6.027, 5.631, 21.914], [10.355, 5.296, 17.964], [9.91, 2.206, 18.153], [2.02, 8.734, 19.437], [2.036, 3.554, 20.158], [5.328, 5.116, 17.025], [0.778, 9.129, 21.915], [8.408, 5.518, 16.803], [0.776, 5.632, 21.92], [8.713, 5.615, 19.554], [5.904, 9.289, 18.388], [2.25, 2.132, 23.299], [3.906, 9.016, 19.322], [8.792, 3.88, 23.676], [8.753, 2.137, 21.712], [2.96, 4.828, 18.197], [7.317, 7.026, 19.376], [3.506, 2.138, 21.715], [10.057, 0.365, 20.141], [10.163, 3.881, 22.204], [0.905, 3.558, 18.63], [1.918, 9.955, 13.463], [9.293, 0.727, 16.937], [8.417, 2.248, 19.597], [6.028, 9.13, 21.912], [10.415, 5.302, 15.506], [7.544, 4.002, 19.287], [3.504, 9.129, 21.718], [3.541, 3.881, 23.674], [8.75, 5.63, 21.719], [2.249, 5.63, 23.304], [1.185, 10.032, 15.266], [4.482, 0.49, 19.926], [7.536, 9.048, 19.58], [2.249, 9.13, 23.302], [5.751, 0.77, 17.925], [8.792, 0.384, 23.666], [8.79, 7.381, 23.677], [7.498, 9.13, 23.3], [9.899, 7.467, 20.009], [10.166, 0.382, 22.199], [6.351, 3.88, 23.725], [3.5, 5.63, 21.717], [7.5, 2.132, 23.296], [3.54, 7.38, 23.672], [4.916, 0.382, 22.201], [6.353, 0.383, 23.725], [1.1, 3.88, 23.731], [0.178, 9.199, 19.327], [7.498, 5.63, 23.302], [0.914, 10.278, 17.475], [3.666, 3.796, 16.577], [1.103, 0.382, 23.725], [1.1, 7.383, 23.735], [6.35, 7.382, 23.728], [7.149, 0.589, 19.788], [7.597, 1.551, 17.602], [2.023, 1.499, 18.662], [4.912, 3.881, 22.2], [8.752, 9.127, 21.717], [4.838, 3.982, 20.057], [4.513, 2.435, 17.821], [0.778, 2.133, 21.912], [4.913, 7.379, 22.201], [3.878, 0.846, 13.594], [3.562, 2.41, 19.716], [4.742, 7.346, 20.113], [9.929, 3.868, 20.099], [3.359, 10.277, 17.637], [3.533, 1.668, 14.607], [9.658, 9.731, 15.19], [8.451, 9.878, 13.132], [1.735, 8.206, 15.825], [8.719, 10.32, 14.366], [0.171, 1.496, 15.63], [2.162, 0.373, 17.914], [1.281, 2.384, 15.529], [2.406, 1.296, 15.362], [2.572, 5.434, 15.316], [6.865, 5.073, 15.952], [2.944, 0.121, 12.886], [3.132, 7.173, 16.098], [1.678, 3.182, 16.684], [9.789, 5.372, 16.712], [8.902, 9.487, 18.127], [3.774, 7.353, 17.778], [8.12, 0.922, 14.99], [4.109, 2.855, 14.863], [6.956, 3.361, 15.36]]}, "structure_after_r2SCAN": {"cell_angstrom": [10.5, 10.5, 29.0], "elements": "Si Si O O Si O O Si O Si Si Si O O O O Si Si O O O O Si O O O O O Si O Si O O O O O Si O Si O Si O O O O O O O O O Si O Si Si Si Si O Si O O O O O Si Si O O O O O O Si O Hf O Hf O O O O O O O O O Hf O Hf Hf O O O O O O Hf Hf O Hf Hf O O O O O O Hf Hf O Hf Hf Hf O O Hf O Hf O O Hf O Hf O O Hf Hf O Hf O O O O O O Hf O O O O Hf O Hf O O O B O O O B O B B O O Ti B Ti O B O O O O O", "tags": "011000010001101000101101010110100101011010111000000101110001111011010101222121111121211212211212111121122221112122212222222212112221112211221111111111111111111111111", "positions_angstrom": [[4.136, 7.156, 6.464], [7.184, 9.49, 12.17], [7.749, 2.977, 11.301], [8.192, 3.64, 8.783], [0.783, 10.255, 6.116], [3.46, 0.611, 9.149], [5.888, 6.121, 8.683], [3.906, 6.442, 11.679], [10.328, 5.417, 8.061], [1.398, 2.364, 6.61], [1.23, 7.497, 6.036], [5.512, 7.547, 13.93], [7.704, 8.208, 11.266], [1.045, 3.868, 6.186], [2.764, 2.736, 10.374], [9.166, 0.664, 8.982], [3.33, 0.616, 7.541], [4.938, 7.411, 9.08], [4.895, 6.433, 12.931], [4.761, 0.127, 7.002], [6.295, 2.046, 13.215], [4.388, 7.923, 15.018], [5.347, 4.935, 7.661], [3.052, 0.226, 11.59], [4.253, 4.158, 8.57], [6.011, 8.883, 13.128], [7.31, 9.97, 7.217], [1.09, 6.293, 10.148], [8.882, 7.156, 10.845], [4.71, 5.647, 6.345], [8.666, 3.875, 10.308], [0.608, 2.029, 7.991], [0.932, 1.259, 5.481], [0.966, 0.831, 10.255], [3.703, 7.352, 8.023], [3.872, 4.947, 11.071], [5.804, 9.42, 7.286], [5.311, 2.659, 10.702], [1.045, 5.202, 14.493], [8.168, 1.87, 6.836], [10.393, 1.675, 9.399], [9.794, 10.191, 6.713], [5.603, 1.341, 15.778], [6.746, 0.356, 11.351], [2.492, 7.128, 12.091], [0.265, 6.257, 5.592], [1.03, 7.616, 7.665], [5.348, 8.243, 6.218], [2.071, 10.156, 7.135], [5.714, 8.797, 8.789], [7.937, 3.423, 7.209], [10.07, 3.027, 10.266], [8.584, 0.428, 7.46], [2.555, 1.119, 10.363], [4.1, 3.63, 10.149], [0.994, 6.62, 11.764], [6.418, 3.913, 7.032], [10.377, 4.962, 6.499], [2.784, 7.264, 5.608], [4.526, 7.454, 10.599], [10.122, 7.495, 11.862], [8.647, 5.478, 10.784], [1.073, 3.599, 14.404], [0.256, 6.779, 8.83], [6.497, 1.988, 11.613], [6.762, 6.725, 14.596], [2.973, 2.084, 6.912], [9.42, 7.544, 9.352], [0.846, 8.879, 5.265], [0.764, 5.541, 12.94], [8.918, 4.305, 6.254], [6.639, 2.071, 14.778], [3.203, 0.97, 23.561], [9.823, 7.968, 22.098], [5.689, 2.719, 21.798], [4.865, 6.383, 18.829], [5.686, 6.218, 21.805], [10.317, 5.83, 17.873], [9.658, 2.677, 18.023], [1.741, 9.113, 19.331], [1.97, 4.316, 19.774], [5.463, 5.434, 16.755], [0.437, 9.716, 21.806], [8.327, 5.937, 16.831], [0.435, 6.219, 21.811], [8.473, 6.067, 19.345], [5.7, 9.828, 18.294], [1.91, 2.719, 23.19], [3.627, 9.523, 19.209], [8.451, 4.467, 23.566], [8.412, 2.724, 21.602], [3.158, 5.805, 17.658], [6.853, 7.277, 19.07], [3.165, 2.726, 21.606], [9.761, 0.952, 20.038], [9.822, 4.468, 22.095], [0.627, 3.992, 18.489], [2.071, 10.218, 13.667], [9.162, 1.099, 16.865], [8.197, 2.692, 19.482], [5.687, 9.717, 21.802], [10.26, 5.718, 15.412], [7.304, 4.46, 19.164], [3.163, 9.716, 21.609], [3.201, 4.468, 23.564], [8.409, 6.217, 21.61], [1.909, 6.217, 23.194], [1.298, 10.412, 15.434], [4.238, 1.019, 19.793], [7.268, 9.532, 19.496], [1.908, 9.717, 23.193], [5.579, 1.27, 17.82], [8.451, 0.971, 23.556], [8.45, 7.968, 23.568], [7.158, 9.717, 23.19], [9.398, 8.028, 19.886], [9.826, 0.969, 22.089], [6.01, 4.467, 23.616], [3.16, 6.217, 21.608], [7.16, 2.719, 23.186], [3.2, 7.967, 23.563], [4.575, 0.969, 22.092], [6.012, 0.97, 23.616], [0.76, 4.467, 23.622], [-0.085, 9.703, 19.364], [7.158, 6.217, 23.193], [0.588, 10.754, 17.601], [3.607, 4.306, 16.424], [0.762, 0.969, 23.616], [0.76, 7.97, 23.626], [6.01, 7.969, 23.618], [6.942, 1.03, 19.737], [7.432, 1.943, 17.532], [1.754, 1.988, 18.754], [4.572, 4.468, 22.09], [8.412, 9.714, 21.608], [4.604, 4.647, 19.9], [4.324, 2.926, 17.734], [0.438, 2.72, 21.802], [4.572, 7.966, 22.092], [3.709, 1.435, 13.387], [3.404, 2.997, 19.6], [4.536, 7.939, 20.056], [9.68, 4.391, 19.977], [2.949, 10.777, 17.514], [3.44, 2.23, 14.447], [9.748, 10.066, 15.171], [8.395, 9.954, 13.182], [1.737, 8.559, 16.029], [8.73, 10.498, 14.358], [0.176, 1.834, 15.692], [1.821, 0.89, 17.979], [1.239, 2.766, 15.526], [2.411, 1.791, 15.308], [2.427, 5.8, 15.167], [6.934, 5.345, 15.75], [2.934, 0.427, 12.912], [3.086, 7.431, 16.234], [1.622, 3.625, 16.684], [9.7, 5.845, 16.639], [8.662, 9.923, 18.095], [3.965, 8.06, 17.713], [8.046, 1.093, 14.96], [4.031, 3.418, 14.663], [7.076, 3.601, 15.172]]}, "run_times": ["melt and quench of 2 cells with the learned potential PET-MAD, 64 runs (165 atoms): 2,406 to 5,073 s each on 4 vCPUs (AMD EPYC, Intel Xeon).", "r²SCAN relaxation, 128 runs (165 atoms): 118 to 1,093 s each on 16 vCPUs (AMD EPYC, Intel Xeon).", "HSE06 single point, 4 runs (165 atoms): 463 to 652 s each on 16 vCPUs (AMD EPYC, Intel Xeon)."]}